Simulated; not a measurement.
{"formula": "La2Co2PdP4", "space_group": "P-4m2", "property": "band gap", "method": {"name": "HSE06, without phonons or spin–orbit coupling", "program": "dft", "known_error": "In our tests HSE06 closed several narrow gaps, of up to 0.3 eV, and an optical one of 0.75 eV. A zero can also be false where the real crystal has a lower symmetry."}, "notes": ["The run keeps the crystal's symmetry, so it could miss a gap that needs orbitals or charges to order.", "The remaining notes are on the crystal's structure and ground state.", "r²SCAN puts the magnetic metals Cr, Fe and Co too low in energy beside many of their compounds, so one that has been made can seem unstable, most of all where that element is among its competing phases.", "r²SCAN can give a metal moments that are too large, or that the real one lacks, and can choose the wrong order."], "caution": "The crystal's structure or ground state is in some doubt; see the notes after the results.", "structure": {"cell": {"a": 4.029, "c": 9.662}, "sites": [["La", "2g", 0, 0.5, 0.2552], ["Co", "1a", 0, 0, 0], ["Co", "1b", 0.5, 0.5, 0], ["Pd", "1c", 0.5, 0.5, 0.5], ["P", "2g", 0, 0.5, 0.6436], ["P", "2g", 0, 0.5, 0.8883]], "relaxed_in": "r²SCAN", "starting_structure": "a calculated one, made by putting other elements into a structure from the Materials Project or the Crystallography Open Database and relaxing it with the learned potential PET-OMat"}, "values": {"band_gap_eV": 0.0}, "ground_state": {"method": "r²SCAN", "program": "dft", "energy_above_hull_meV_per_atom": 62, "band_gap_eV": 0.0, "magnetic_order": "antiferromagnetic", "kind_of_order_is_decided_in_this_method": false}, "notes_on_the_results": {"notes": ["The remaining notes are on the crystal's structure and ground state.", "The magnetic order is undecided, since the lowest states are too close to rank with confidence."]}, "run_times": {"this_property": ["HSE06 single point with band energies (18 atoms, 50 k-points, bands at 10 k-points, spin-polarised): 3.0 min on 16 vCPUs (AMD EPYC).", "HSE06 single point (18 atoms, 50 k-points, spin-polarised): 2.0 min on 16 vCPUs (AMD EPYC).", "Together these used 81 vCPU-minutes."]}}